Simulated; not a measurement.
{"formula": "Y4MgSe7", "space_group": "Cm", "property": "electric field gradients and quadrupole couplings", "method": {"name": "r²SCAN+rVV10", "program": "dft", "known_error": "In our tests on 74 crystals, 83 quadrupole couplings of various elements lay typically 10% from the measured ones, and within 25% four times in five, though small ones can be far off."}, "notes": ["The gradients are for atoms at rest. Vzz is the tensor's principal value of largest size. A coupling is the size of eQVzz/h, for the isotope's tabulated quadrupole moment Q (Stone, IAEA, INDC(NDS)-0833, 2021). A site's number counts its element's sites in the structure's order."], "caution": "Some of these results are doubtful; see the notes after them.", "structure": {"cell": {"a": 13.087, "b": 3.947, "c": 11.987, "beta": 105.2}, "sites": [["Y", "2a", 0, 0, 0], ["Y", "2a", 0.1191, 0, 0.4373], ["Y", "2a", 0.3066, 0, 0.2003], ["Y", "2a", 0.693, 0, 0.7956], ["Mg", "2a", 0.8896, 0, 0.583], ["Se", "2a", 0.0361, 0, 0.7827], ["Se", "2a", 0.2728, 0, 0.6521], ["Se", "2a", 0.3386, 0, 0.9531], ["Se", "2a", 0.507, 0, 0.5177], ["Se", "2a", 0.6611, 0, 0.056], ["Se", "2a", 0.7492, 0, 0.3647], ["Se", "2a", 0.9657, 0, 0.2215]], "relaxed_in": "r²SCAN+rVV10", "starting_structure": "a calculated one from the Alexandria database"}, "values": {"sites": {"Y1": {"Vzz_1e21_V_per_m2": -3.76, "asymmetry": 0.02}, "Y2": {"Vzz_1e21_V_per_m2": -1.63, "asymmetry": 0.18}, "Y3": {"Vzz_1e21_V_per_m2": -4.4, "asymmetry": 0.94}, "Y4": {"Vzz_1e21_V_per_m2": 6.0, "asymmetry": 0.67}, "Mg": {"Vzz_1e21_V_per_m2": -0.51, "asymmetry": 0.25, "Vzz_axis": "towards a neighbouring Se", "isotope": "25Mg", "quadrupole_coupling_size_MHz": 2.47, "highest_NQR_line_MHz": 0.733}, "Se1": {"Vzz_1e21_V_per_m2": 4.9, "asymmetry": 0.58}, "Se2": {"Vzz_1e21_V_per_m2": -8.92, "asymmetry": 0.13}, "Se3": {"Vzz_1e21_V_per_m2": -3.93, "asymmetry": 0.26}, "Se4": {"Vzz_1e21_V_per_m2": -1.66, "asymmetry": 0.41}, "Se5": {"Vzz_1e21_V_per_m2": -4.57, "asymmetry": 0.05}, "Se6": {"Vzz_1e21_V_per_m2": -4.93, "asymmetry": 0.13}, "Se7": {"Vzz_1e21_V_per_m2": 4.38, "asymmetry": 0.87}}}, "ground_state": {"method": "r²SCAN+rVV10", "program": "dft", "energy_above_hull_meV_per_atom": 15, "magnetic_order": "none"}, "notes_on_the_results": {"notes": ["Where the asymmetry is near 1, Vzz's sign and axis say little.", "The remaining notes are on the crystal's structure and ground state.", "At its size, the gap in r²SCAN+rVV10 is typically 20 to 40% too narrow, by our tests, and can be under half the real one."]}, "run_times": {"this_property": ["r²SCAN+rVV10 single point with electric field gradients (12 atoms, 120 k-points): 18 s on 16 vCPUs (AMD EPYC)."]}}